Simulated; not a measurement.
{"formula": "ScRu2RhGa4", "space_group": "R-3m", "property": "orbital make-up of the electronic states", "method": {"name": "r²SCAN, with Löwdin's projections of the states", "program": "our DFT code", "known_error": "In our tests on 61 crystals, our DFT code and VASP agreed within 0.05 eV on a centre and 1 point on a share nine times in ten, but another choice of orbitals often changes a share by 10 to 60% of itself, and typically moves a centre by 0.1 eV, or by 0.3 for an early metal's d and 0.7 for a metal's p."}, "notes": ["Our DFT code projects the states on free atoms' orbitals, made orthogonal by Löwdin's method, and our own script averages over energy, so counts and shares are approximate.", "A shell's centre is the mean energy of the middle 80% of its filled states, over all its element's atoms, and its marks are the means around their 10% and 90% points. Its count includes its share of the bonds, so a formally empty shell has one too.", "Energies are from the Fermi level, and states are counted down to −12 eV, or −17 for Sc 3d, Ga 4s and Ga 4p. A shell may have gaps between its marks, so its centre is a mean and needn't be a level. Weight in a distant band can pull a mark far out, and the centre too.", "Densities of states are of both spins, and are converged to about 5%, except beside narrow peaks and in dips. Those at the Fermi level are averaged over about 0.1 eV, so beside a steep edge they take in its tail.", "The rest of the states lies in shells that aren't named, such as most elements' outer s, or in no orbital, as between the atoms. Most metals' empty p shells aren't projected on, so their neighbours' counts and shares take in part of that weight.", "The d shell of Sc is wide enough to take in part of the neighbours' states, so its weight in the filled states and at the Fermi level can be too high."], "values": {"filled_shells": {"Sc 3d": {"electrons_per_atom": 2.0, "centre_eV": -2.37, "lower_mark_eV": -6.5, "upper_mark_eV": -0.5}, "Ru 4d": {"electrons_per_atom": 7.5, "centre_eV": -2.11, "lower_mark_eV": -4.8, "upper_mark_eV": -0.7}, "Rh 4d": {"electrons_per_atom": 8.4, "centre_eV": -2.86, "lower_mark_eV": -5.4, "upper_mark_eV": -1.1}, "Ga 4s": {"electrons_per_atom": 1.0, "centre_eV": -7.43, "lower_mark_eV": -9.5, "upper_mark_eV": -4.1}, "Ga 4p": {"electrons_per_atom": 2.1, "centre_eV": -3.87, "lower_mark_eV": -7.9, "upper_mark_eV": -1.1}}, "states_at_the_fermi_level_per_eV_per_atom": 0.27, "mean_states_per_eV_per_atom_in_ranges_from_the_fermi_level": {"−1.5 to 0 eV": 0.82, "−0.3 to 0 eV": 0.33, "0 to 0.3 eV": 0.27, "0 to 1.5 eV": 0.47}, "shares_at_the_fermi_level_percent": {"Ru 4d": 41, "Ga 4p": 20, "Sc 3d": 13, "Rh 4d": 12, "Ga 4s": 8, "the rest": 6}, "states_at_the_fermi_level_per_eV_per_atom_of_its_element": {"Sc 3d": 0.27, "Ru 4d": 0.45, "Rh 4d": 0.27, "Ga 4s": 0.044, "Ga 4p": 0.11}}, "structure": {"cell": {"a": 4.296, "c": 21.739}, "sites": [["Sc", "3a", 0, 0, 0], ["Ru", "6c", 0, 0, 0.2509], ["Rh", "3b", 0, 0, 0.5], ["Ga", "6c", 0, 0, 0.1308], ["Ga", "6c", 0, 0, 0.3833]], "relaxed_in": "r²SCAN", "starting_structure": "a calculated one from the Alexandria database"}, "ground_state": {"method": "r²SCAN", "program": "our DFT code", "energy_above_hull_meV_per_atom": 91, "magnetic_order": "none"}, "notes_on_the_results": {"notes": ["Within 1.5 eV of the Fermi level the density of states, per eV and atom and averaged over about 0.1 eV, is highest (1.53) at −1.45 eV. It stays above half of that from −2.03 to −0.78 eV, which reaches beyond those 1.5 eV. Within 1.5 eV of the Fermi level it is lowest (0.23) at +0.40 eV."]}, "run_times": {"this_property": ["Our DFT code, r²SCAN single point with density of states (8 atoms, 10×10×10 k-mesh, 18×18×18 k-mesh for the density of states): 26 s on 16 vCPUs (AMD EPYC)."]}}